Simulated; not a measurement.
{"formula": "K2Ca4USi4O16", "space_group": "P-1", "property": "effective masses", "method": {"name": "r²SCAN without spin–orbit coupling or phonons, as the bare bands' conductivity masses, averaged over each edge's carriers at 300 K", "program": "The DFT code and BoltzTraP2 26.3.1"}, "notes": ["A carrier's mass is the harmonic mean over directions.", "The distance to the next band is the least at one k-point, among the states within 0.1 eV of the edge.", "A density-of-states mass gives the effective density of states at 300 K, and can lie under the conductivity mass where a band isn't parabolic.", "Values are capped at 50 mₑ. A heavier mass is only rough, and the interpolation's noise can make it far too light.", "In reality an actinide's 5f bands are much changed by spin–orbit coupling and by correlation, which are left out, so the figures for any edge that is made of them are only a rough guide.", "Coordinates of k are in the reciprocal axes of the conventional cell.", "The remaining notes are on the crystal's structure and ground state.", "Where empty 5f levels set the gap, that in r²SCAN can be far narrower than a hybrid functional's, and we haven't tested it against measurement.", "With spin–orbit coupling a gap in r²SCAN is usually too narrow, so it needn't be nearer the real one than the gap without."], "caution": "Some of these results are doubtful; see the notes after them.", "values": {"electron_mass_mₑ": "over 50", "electron_masses_by_direction_mₑ": {"at 14° from the normal to the bc plane": "over 50", "at 12° from b": "over 50", "normal to the ab plane": "over 50"}, "electron_density_of_states_mass_mₑ": 32, "effective_density_of_conduction_states_at_300_K_per_cm3": 4.5e+21, "conduction_bottom_at": "zone-boundary point k = (0, 0, 0.5)", "distance_to_the_next_conduction_band_eV": 0.37, "hole_mass_mₑ": 2.3, "hole_masses_by_direction_mₑ": {"along [1−10]": 0.93, "at 14° from [110]": 7.7, "at 14° from the normal to the ab plane": 11}, "hole_density_of_states_mass_mₑ": 3.3, "effective_density_of_valence_states_at_300_K_per_cm3": 1.5e+20, "valence_top_at": "Γ", "distance_to_the_next_valence_band_eV": 0.14}, "structure": {"cell": {"a": 6.644, "b": 6.693, "c": 9.689, "alpha": 98.32, "beta": 93.77, "gamma": 112.22}, "sites": [["K", "2i", 0.3287, 0.6811, 0.9578], ["Ca", "2i", 0.2257, 0.9676, 0.3878], ["Ca", "2i", 0.2592, 0.5148, 0.5725], ["U", "1a", 0, 0, 0], ["Si", "2i", 0.2445, 0.4787, 0.2648], ["Si", "2i", 0.3268, 0.0827, 0.7116], ["O", "2i", 0.0797, 0.5533, 0.3545], ["O", "2i", 0.1433, 0.3491, 0.1043], ["O", "2i", 0.1608, 0.9293, 0.1354], ["O", "2i", 0.1625, 0.155, 0.6202], ["O", "2i", 0.257, 0.0207, 0.8631], ["O", "2i", 0.3527, 0.3564, 0.3605], ["O", "2i", 0.3748, 0.8942, 0.6125], ["O", "2i", 0.439, 0.7046, 0.2384]], "relaxed_in": "r²SCAN", "starting_structure": "a measured one from the Crystallography Open Database"}, "ground_state": {"method": "r²SCAN", "program": "dft", "energy_above_hull_meV_per_atom": 3, "magnetic_order": "none"}, "notes_on_the_results": {"notes": ["The conduction band comes within 0.02 eV of its bottom at Γ too.", "Electrons, whose edge lies at the zone-boundary point k = (0, 0, 0.5): 2300 mₑ at 14° from the normal to the bc plane, 7700 at 12° from b and 31000 normal to the ab plane, with a harmonic mean of 5000. Their band comes within 0.02 eV of that edge at Γ, where the gap counts as direct. Their density-of-states mass, with all bands and valleys, is 31.8 mₑ. At the edge's own wavevector, the next band lies 0.38 eV higher. Among the states within 0.1 eV of the edge, that vertical distance falls to about 0.37 eV.", "The gap of these bands, 2.32 eV, is well under HSE06's with spin–orbit coupling, 3.90, so their edges may be other states than the real ones, or have other shapes."], "on_the_method": {"known_error": "We have no test on bands as narrow as its electrons', whose masses depend strongly on the functional, and whose real carriers often hop as small polarons."}}, "run_times": {"this_property": ["r²SCAN single point with band energies, 5 runs (27 atoms, 24 k-points): from 20 s (bands at 74 k-points) to 53 s (bands at 320 k-points) on 16 vCPUs (AMD EPYC), summing to 3.5 min.", "BoltzTraP2, band interpolation and Boltzmann transport (27 atoms, 6 bands, 608 irreducible k-points): 7 s on 4 vCPUs (AMD EPYC).", "Together these used 56 vCPU-minutes."]}}